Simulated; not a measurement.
{"formula": "Y3Ag3TiSe8", "space_group": "R-3m", "property": "refractive index and optical absorption", "method": {"name": "r²SCAN+rVV10 by independent particles, moved to HSE06's gap, without excitons, local fields, phonons or spin–orbit coupling", "program": "dft", "known_error": "In our tests on 54 crystals with direct gaps over 1.2 eV, it missed the refractive index measured below the gap by 3% on average, while Abbe numbers were about a quarter too high, and absorption near the edge was often only half the measured."}, "notes": ["The onsets share the error of HSE06's gap. In our tests on nine compounds of Cu with an early transition metal, HSE06 was usually too wide, by 0.3 eV on average, and in two such oxides of Ag it was within 0.25.", "Coordinates of k are in the reciprocal axes of the conventional cell.", "The remaining notes are on the crystal's structure and ground state.", "r²SCAN+rVV10 puts Cu's and Ag's filled d levels too high, so such a compound's gap is typically 0.6 to 1.1 eV too narrow, and can close."], "caution": "Some of these results are doubtful; see the notes after them.", "structure": {"cell": {"a": 8.063, "c": 19.621}, "sites": [["Ag", "9d", 0.5, 0, 0.5], ["Y", "9e", 0.5, 0, 0], ["Ti", "3a", 0, 0, 0], ["Se", "6c", 0, 0, 0.2502], ["Se", "18h", 0.1537, 0.8463, 0.0767]], "relaxed_in": "r²SCAN+rVV10", "starting_structure": "a calculated one from the Alexandria database"}, "values": {"refractive_index_at_long_wavelengths": 2.9, "electronic_permittivity": 8.39, "refractive_index_at_589_nm": 3.33, "refractive_index_at_589_nm_by_polarisation": {"across c": 3.39, "along c": 3.25}, "birefringence_at_long_wavelengths": 0.133, "birefringence_at_589_nm": 0.138, "abbe_number": null, "onset_of_direct_absorption_at_1_per_μm_eV": 1.55, "onset_above_band_gap_eV": 0.16, "onset_of_direct_absorption_at_10_per_μm_eV": 1.91, "direct_absorption_at_589_nm_per_μm": 29, "efficiency_of_an_ideal_solar_cell_0.5_μm_thick_by_direct_absorption_percent": 28.2}, "ground_state": {"method": "r²SCAN+rVV10", "program": "dft", "energy_above_hull_meV_per_atom": 77, "magnetic_order": "none"}, "notes_on_the_results": {"notes": ["Every transition is moved up by 0.66 eV, which makes the least direct gap 1.39 eV, as in HSE06. That is also its band gap, to within 0.02 eV.", "The transition across r²SCAN+rVV10's least direct gap, at the zone-boundary point k = (0, 0, 1.5), is weak: its Kane energy 2|p|²/m is 0.09 eV, as a mean over polarisations (0.13 across c and 0.00 along c). That is summed over the 2 transitions within about 0.03 eV of the lowest. The first transition at that point whose mean Kane energy is 1 eV or more lies 0.62 eV higher.", "The polarisations' onsets lie close together: their spread, from where one reaches 1 per μm to where all do, is 0.07 eV.", "Up to 8 eV, the mean ε₂, smoothed by 0.1 eV, has peaks of 6.9 at 2.1 eV and 11 at 5.9 eV.", "Light of 589 nm lies above the direct gap, so the index there is the real part of a complex one, which we haven't tested and which can change fast with the wavelength. The mean index doesn't rise from 656 nm to 486, where it is 3.54 and 2.64, so it has no Abbe number.", "Sunlight (AM1.5G) offers 33.6 mA/cm² above the band gap of 1.38 eV, of which a film 500 nm thick on a mirror, with no reflection at its front, absorbs 28.3. With only the radiative loss of a perfect absorber with that gap, a film's efficiency would be 28.2%.", "Spin–orbit coupling, which is left out, narrows the least direct gap by 0.12 eV, and may move the onsets by as much."]}, "run_times": {"this_property": ["HSE06 single point with band energies (15 atoms, 50 k-points, bands at 4 k-points): 64 s on 16 vCPUs (AMD EPYC).", "r²SCAN+rVV10 single point with independent-particle optics (15 atoms, 108 k-points, 203 bands, k·p interpolation between the k-points): 1.9 min on 4 vCPUs (AMD EPYC).", "r²SCAN+rVV10 single point with independent-particle optics (15 atoms, 108 k-points, 1 k-point for the optics, 43 empty bands): 48 s on 4 vCPUs (AMD EPYC).", "Together these used 28 vCPU-minutes."]}}